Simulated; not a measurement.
{"formula": "Rb2U2TiSe6", "space_group": "C2/m", "property": "electric field gradients and quadrupole couplings", "method": {"name": "r²SCAN+rVV10", "program": "dft", "known_error": "In our tests on 74 crystals, none a known magnet or with a U, 83 quadrupole couplings lay typically 10% from the measured ones, but small ones can be far off, and in four salts with nearly degenerate d orbitals Fe's Mössbauer splittings were mostly 1.6 to 3 times too large."}, "notes": ["The gradients are for atoms at rest. Vzz is the tensor's principal value of largest size. A coupling is the size of eQVzz/h, for the isotope's tabulated quadrupole moment Q (Stone, IAEA, INDC(NDS)-0833, 2021). A site's number counts its element's sites in the structure's order.", "Spin–orbit coupling is left out, which can move the gradients at and beside U. In our tests it moved some heavy elements' by next to nothing, and Bi's in Bi₂Se₃ by over half.", "The gradients are those of the magnetic state, whose order, uneven filling of the orbitals or slight distortion can give a site a gradient or an asymmetry that the structure's symmetry forbids. Where it makes a site's atoms differ, the largest is given. An NQR line leaves out the hyperfine field of that order, which would split it.", "The remaining notes are on the crystal's structure and ground state.", "A partly filled 5f shell has several states in r²SCAN, and a calculation can end in one that is up to 0.1 eV per atom above the lowest, with another gap and another ranking of the magnetic orders.", "The ground state's moments on uranium are the spins alone, without the orbital moments that spin–orbit coupling brings. The real moments on uranium, and their order, may be quite different, or they may vanish.", "r²SCAN puts the filled 5f levels of uranium too high and the empty ones too low, which can close a gap, and then makes its magnetic order unreliable.", "Without a U, r²SCAN+rVV10 can turn an insulating sulfide or selenide with moments into a metal, as r²SCAN did GaV₄S₈ in our tests, though most such metals had no gap in HSE06 either.", "r²SCAN+rVV10 can give a metal moments that are too large, or that the real one lacks, and can choose the wrong order."], "caution": "Some of these results are doubtful; see the notes after them.", "values": {"sites": {"Rb": {"Vzz_1e21_V_per_m2": -5.2, "asymmetry": 0.12, "isotope": "87Rb", "quadrupole_coupling_size_MHz": 16.8, "highest_NQR_line_MHz": 8.41}, "U": {"Vzz_1e21_V_per_m2": null}, "Ti": {"Vzz_1e21_V_per_m2": 1.26, "asymmetry": 0.31, "Vzz_axis": "at 54° to its shortest bond (to Se)", "isotope": "49Ti", "quadrupole_coupling_size_MHz": 7.53, "highest_NQR_line_MHz": 1.6}, "Se1": {"Vzz_1e21_V_per_m2": 5.44, "asymmetry": 0.11}, "Se2": {"Vzz_1e21_V_per_m2": 5.64, "asymmetry": 0.22}}}, "structure": {"cell": {"a": 7.081, "b": 12.118, "c": 8.415, "beta": 106.67}, "sites": [["Rb", "4g", 0, 0.1706, 0], ["U", "4h", 0, 0.333, 0.5], ["Ti", "2c", 0, 0, 0.5], ["Se", "4i", 0.2493, 0, 0.3103], ["Se", "8j", 0.2248, 0.1574, 0.6919]], "relaxed_in": "r²SCAN+rVV10", "starting_structure": "a calculated one from the Alexandria database"}, "ground_state": {"method": "r²SCAN+rVV10", "program": "dft", "energy_above_hull_meV_per_atom": 25, "magnetic_order": "ferromagnetic", "kind_of_order_is_decided_in_this_method": false}, "notes_on_the_results": {"notes": ["In 10²¹ V/m², Vzz comes out as +7.15 (asymmetry 0.08) at U. That isn't given as a value, since the f shell may be partly filled, and this calculation can't be relied on for which of its orbitals are filled.", "At Ti, a coarser mesh of k-points changes the gradient by 6%.", "At Rb, Se1 and Se2, a coarser mesh of k-points may change the gradient by up to a quarter, or by 0.04 × 10²¹ V/m² where it is small.", "The remaining notes are on the crystal's structure and ground state.", "The magnetic order is undecided, since the lowest states are too close to rank with confidence."]}, "run_times": {"this_property": ["r²SCAN+rVV10 single point with electric field gradients, 2 runs (11 atoms, spin-polarised): 2.6 min (240 k-points) and 3.1 min (567 k-points) on 16 vCPUs."]}}